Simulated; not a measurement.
{"formula": "Cd3IO6", "space_group": "R-3", "property": "Bader charges", "method": {"name": "r²SCAN, with Bader's analysis of the density", "program": "our DFT code", "known_error": "In our tests on over 100 crystals, our DFT code's and VASP's mean charges of an element differed by 0.01 e in the median, and by about 0.3 e at most, in perchlorates, where our DFT code's match a calculation with all the electrons."}, "notes": ["Sites are numbered by element in the order of the structure's list, and are given only where an element's atoms differ by 0.05 e or more.", "A Bader charge is not an oxidation state: in a salt it's usually smaller, and in an alloy it also counts how the atoms share the space.", "Our own script averages the atoms' charges, and gives any maximum of the density on a bond between two like atoms of a non-metal or metalloid to those atoms.", "The values leave out spin–orbit coupling.", "The remaining notes are on the crystal's structure and ground state.", "The gap of an oxide of Zn, Cd, In or tetravalent Sn in r²SCAN is often half the real one."], "values": {"mean_charges_e": {"Cd": 1.34, "I": 3.08, "O": -1.19}, "charges_of_unlike_sites_e": {"I1": 2.6, "I2": 3.57}, "mean_basin_volumes_Å3": {"Cd": 15.7, "I": 10.8, "O": 13.9}}, "structure": {"cell": {"a": 9.258, "c": 11.434}, "sites": [["Cd", "18f", 0.0335, 0.2567, 0.2157], ["I", "3a", 0, 0, 0], ["I", "3b", 0, 0, 0.5], ["O", "18f", 0.0188, 0.1829, 0.8837], ["O", "18f", 0.0394, 0.1865, 0.4073]], "relaxed_in": "r²SCAN", "starting_structure": "a calculated one from the Open Quantum Materials Database"}, "ground_state": {"method": "r²SCAN", "program": "our DFT code", "energy_above_hull_meV_per_atom": 19, "magnetic_order": "none"}, "notes_on_the_results": {"notes": ["The remaining notes are on the crystal's structure and ground state.", "Another structure of this formula, one built by analogy with a form of Cd₃TeO₆, in space group P1, lies 7 meV per atom below the crystal."]}, "run_times": {"this_property": ["Our DFT code, r²SCAN single point with Bader charges (20 atoms, 128 k-points): 43 s on 4 vCPUs (Intel Xeon)."]}}